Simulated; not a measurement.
{"material": "amorphous SiO₂/largely crystalline HfO₂ with an oxide layer of 50% Pm and 50% Sm, at 10.9×10¹⁴ cations/cm²", "family": "thinner and thicker dipole layers between amorphous silica and largely crystalline hafnia", "design": {"dopant": "Pm", "codopant": "Sm", "share": 50, "cations": 12}, "added_cations_1e14_per_cm2": {"Pm": 5.44, "Sm": 5.44}, "method": "Learned potentials made this structure. NEP89 quenched the two films, and PET-MAD relaxed them, and then, with every mass set to 25 u, melted the middle of the stack at 5000 K, held it at 3200 K for 4.5 ps, cooled it to 1400 K in 9 ps and then to 100 K, and relaxed it. r²SCAN in our DFT code at 500 eV (PAW, Γ point, dipole correction) then relaxed it for up to 12 steps, towards 0.12 eV/Å. Atoms tagged 0 stayed where the potentials put them, and those tagged 2 moved as one body. The undoped stacks' and crystalline oxides' values were calculated beforehand in our DFT code, with the same PAW files. A threshold shift is the vacuum step of a blank, which is the same stack with a layer of HfO₂, less this stack's. The learned potential is poor for open 4f shells, so it melted La in place of Pm, and only the DFT relaxation tells the two apart. There Pm is trivalent, with its 4f electrons held in the core, so their levels are left out of the gap. The learned potential is poor for open 4f shells, so it melted Y in place of Sm, and only the DFT relaxation tells the two apart. There Sm is trivalent, with its 4f electrons held in the core, so their levels are left out of the gap. The blank's layer has as many cations as this one. What HSE06 adds to the blank is taken from a blank with eight. No cell was tested for whether bonds still join the silica to the hafnia.", "check_against_measurements": "At this dose the method failed its check. With La, Al and Y, mean shifts from the blank were 0.37 V off, where predicting no shift gives 0.29, though the three came out in the measured order. From the stack with no layer, which wasn't the check's zero, they were 0.20 V off. The measured values were interpolated or scaled from other doses, and the other elements and quantities are unchecked at this one. No measured shift was compared for Pm. No measured shift was compared for Sm.", "limits": "There is no silicon channel, gate metal or fixed charge, and the layer was put at the interface by hand. The potentials have no explicit long-range electrostatics. PET-MAD's energies favour large dipoles more than r²SCAN's do, so it probably exaggerates differences between layers. The slab's free faces can set its gap. The melt's height is fixed by an assumed volume for each oxide, which the added thickness mostly repeats.", "note": "This is one small glass. Its step scatters from glass to glass by 0.6 to 1.2 V, depending on the layer, so only the mean of many is a prediction. A state's shares are as our DFT code divides it among the atoms, and another division would give other shares.", "caution": "Some of these results are doubtful; see the notes after them.", "zero_of_the_shifts": "The blank only adds HfO₂ to HfO₂, which should shift nothing, yet its vacuum step lies 0.41 ± 0.05 V from that of the stack with no layer, for an unknown cause. So the zero of these shifts is unsure by about that much, and those from the blank were mostly more negative than the measured ones.", "threshold_shift_of_all_cells_V": {"mean": -0.766, "standard_error": 0.071, "cells": 128, "mean_from_the_stack_with_no_layer": -0.356}, "r2SCAN": {"vacuum_step_hafnia_less_silica_eV": -0.23, "slab_gap_eV": 3.078, "highest_filled_state_shares": {"Si": 0.01, "O": 0.95, "Hf": 0.02, "Pm": 0.02, "Sm": 0.01}, "lowest_empty_state_shares": {"Si": 0.43, "O": 0.54, "Hf": 0.0, "Pm": 0.02, "Sm": 0.0}, "threshold_shift_V": -1.033, "largest_force_left_eV_per_angstrom": 0.112, "dopants": {"Pm": {"effective_coordination_number": 5.57, "oxygen_bond_angstrom": 2.381, "share_of_its_oxygens_on_Si": 0.53, "share_of_its_oxygens_on_Hf": 0.47}, "Sm": {"effective_coordination_number": 5.78, "oxygen_bond_angstrom": 2.363, "share_of_its_oxygens_on_Si": 0.47, "share_of_its_oxygens_on_Hf": 0.44}}, "Si_O_Si_bridges": 37, "oxygens_on_one_Si": 22, "O_O_bonds": 0}, "structure_from_the_learned_potentials": {"cell_angstrom": [10.5, 10.5, 31.0], "elements": "Si Si O O Si O Si O Si Si O O O O O O Si O O Si O O Si O O O O O Si O O O O Si O O Si Si O O Si O Si Si O O Si Si O O O O O O Si O O O O O O O Si O O Si O Si Si O O Si O O O Hf Hf O Hf Hf O Hf Hf O O O O O O Hf O O O O O O O O O Hf Hf O O O Hf Hf O O O Hf O O O O Hf O Hf O O Hf Hf O Hf Hf Hf Hf O O O O O Hf O Hf O O O O O Hf O O O Hf O O O O O Pm O O Sm O Sm O Sm O Pm O Pm Sm O Pm O Pm O O Pm O O Sm Sm O", "tags": "101011110001111000100001101100000001100111100011101010011100011000010001112212221112122122111221222121121112122221211122121121211122221121211122111111111111111111111111111111", "positions_angstrom": [[9.96, 4.935, 10.876], [3.743, 7.962, 6.352], [8.624, 1.708, 17.515], [6.683, 7.696, 8.247], [1.351, 6.827, 15.834], [1.314, 7.865, 9.708], [5.475, 8.948, 14.234], [2.718, 5.622, 9.392], [7.82, 4.75, 7.405], [2.595, 2.684, 7.681], [5.491, 1.182, 6.518], [0.518, 1.531, 11.068], [5.19, 5.486, 12.722], [0.435, 2.454, 13.62], [6.127, 9.96, 10.742], [7.615, 5.301, 8.923], [2.109, 6.927, 8.661], [10.08, 1.79, 8.517], [6.016, 6.842, 10.636], [6.416, 6.373, 9.131], [4.412, 10.348, 8.48], [3.906, 3.559, 8.0], [4.159, 0.345, 6.944], [6.659, 10.062, 14.088], [8.963, 5.103, 14.141], [9.396, 4.462, 7.241], [3.702, 3.368, 13.267], [1.157, 10.366, 13.06], [6.806, 7.455, 6.635], [1.114, 6.364, 7.529], [6.284, 1.548, 9.014], [2.072, 2.208, 9.117], [2.573, 7.153, 5.499], [4.028, 4.717, 9.121], [5.128, 5.672, 8.468], [0.311, 3.937, 9.911], [10.149, 7.865, 9.724], [6.64, 1.864, 7.449], [7.368, 5.939, 6.379], [0.399, 5.337, 12.191], [7.372, 2.572, 16.74], [2.669, 6.774, 16.752], [10.241, 5.901, 13.59], [9.496, 8.738, 6.707], [3.752, 9.564, 6.052], [1.523, 3.654, 7.008], [0.261, 1.152, 12.65], [0.562, 2.358, 9.703], [4.46, 4.09, 10.599], [0.493, 5.216, 5.312], [9.968, 7.479, 13.326], [6.892, 3.44, 7.172], [8.667, 4.195, 11.394], [9.544, 8.254, 8.268], [1.056, 6.641, 5.937], [9.717, 6.357, 10.102], [9.817, 8.909, 10.876], [9.127, 0.856, 12.694], [3.296, 7.754, 7.916], [2.926, 1.389, 6.79], [8.011, 1.134, 7.052], [8.903, 5.127, 19.085], [4.839, 3.944, 12.234], [10.473, 7.84, 5.754], [5.292, 7.533, 6.019], [9.605, 1.288, 7.023], [10.063, 10.273, 6.642], [5.602, 0.193, 9.505], [0.107, 3.94, 6.304], [7.954, 8.522, 6.165], [10.096, 2.412, 5.915], [5.04, 6.946, 11.99], [1.933, 5.059, 19.184], [0.158, 3.367, 19.75], [1.86, 4.029, 23.871], [8.579, 0.528, 25.253], [0.31, 1.487, 18.016], [4.578, 7.533, 23.678], [3.333, 0.53, 25.263], [5.994, 2.279, 24.153], [5.681, 6.186, 21.963], [7.548, 1.068, 19.306], [0.157, 4.818, 18.204], [9.83, 4.032, 23.667], [7.451, 4.25, 16.877], [9.829, 0.531, 23.671], [4.629, 2.283, 25.629], [5.903, 9.193, 21.993], [4.578, 0.534, 23.675], [0.746, 5.78, 24.153], [5.501, 8.025, 15.538], [4.092, 9.772, 14.1], [5.653, 2.205, 22.101], [9.827, 7.531, 23.668], [1.859, 7.532, 23.873], [0.572, 2.26, 22.007], [9.877, 2.282, 25.627], [7.437, 9.281, 25.677], [7.436, 5.776, 25.682], [7.21, 7.61, 21.306], [5.993, 9.28, 24.155], [8.727, 8.916, 21.149], [5.564, 6.045, 17.466], [2.186, 2.28, 25.688], [10.267, 7.525, 21.469], [4.762, 0.36, 21.557], [0.618, 9.343, 22.039], [2.187, 9.28, 25.688], [8.618, 6.295, 21.66], [3.331, 7.53, 25.265], [7.108, 0.53, 23.861], [4.579, 4.037, 23.677], [1.858, 0.53, 23.875], [0.454, 7.742, 19.632], [0.746, 2.28, 24.156], [8.345, 1.658, 21.121], [6.851, 4.933, 18.805], [0.642, 10.232, 17.079], [9.878, 9.276, 25.627], [8.582, 7.526, 25.254], [1.748, 3.992, 20.997], [7.435, 2.277, 25.676], [9.99, 0.581, 21.522], [3.978, 7.279, 21.544], [0.745, 9.279, 24.156], [3.666, 5.594, 18.054], [7.109, 4.03, 23.863], [1.075, 5.648, 14.651], [6.86, 7.072, 19.491], [2.101, 1.209, 18.831], [7.105, 7.528, 23.869], [3.331, 4.03, 25.264], [9.877, 5.777, 25.624], [8.582, 4.027, 25.252], [0.608, 5.582, 21.928], [3.372, 9.374, 21.311], [4.628, 5.781, 25.639], [9.92, 0.363, 19.496], [2.185, 5.78, 25.684], [4.973, 4.035, 21.421], [6.923, 4.266, 20.776], [3.11, 1.583, 15.614], [4.63, 9.282, 25.634], [5.991, 5.778, 24.16], [3.544, 7.496, 11.931], [0.539, 3.287, 16.961], [7.817, 7.537, 16.781], [5.955, 7.916, 12.985], [6.139, 3.001, 12.553], [8.106, 9.311, 12.335], [3.347, 2.797, 20.991], [3.812, 9.633, 17.498], [2.552, 9.997, 15.734], [7.614, 2.504, 15.085], [1.523, 8.309, 12.632], [3.241, 5.438, 21.593], [5.787, 8.341, 17.785], [3.955, 7.37, 19.539], [5.283, 1.577, 14.374], [3.41, 4.056, 16.83], [2.3, 9.303, 19.188], [8.984, 4.072, 21.332], [1.539, 8.156, 14.917], [4.174, 2.139, 18.12], [0.134, 6.548, 16.902], [7.018, 6.065, 15.422], [4.782, 4.421, 19.382], [7.375, 9.759, 18.471], [9.34, 8.58, 18.019], [6.742, 2.774, 18.623], [5.907, 1.737, 16.608], [2.094, 3.364, 14.969], [8.467, 3.043, 13.196], [5.504, 0.658, 19.781]]}, "structure_after_r2SCAN": {"cell_angstrom": [10.5, 10.5, 31.0], "elements": "Si Si O O Si O Si O Si Si O O O O O O Si O O Si O O Si O O O O O Si O O O O Si O O Si Si O O Si O Si Si O O Si Si O O O O O O Si O O O O O O O Si O O Si O Si Si O O Si O O O Hf Hf O Hf Hf O Hf Hf O O O O O O Hf O O O O O O O O O Hf Hf O O O Hf Hf O O O Hf O O O O Hf O Hf O O Hf Hf O Hf Hf Hf Hf O O O O O Hf O Hf O O O O O Hf O O O Hf O O O O O Pm O O Sm O Sm O Sm O Pm O Pm Sm O Pm O Pm O O Pm O O Sm Sm O", "tags": "101011110001111000100001101100000001100111100011101010011100011000010001112212221112122122111221222121121112122221211122121121211122221121211122111111111111111111111111111111", "positions_angstrom": [[9.841, 4.911, 10.78], [3.743, 7.962, 6.352], [8.23, 1.798, 17.268], [6.683, 7.696, 8.247], [0.949, 6.894, 15.627], [1.294, 7.86, 9.697], [5.232, 9.032, 14.013], [2.705, 5.611, 9.364], [7.82, 4.75, 7.405], [2.595, 2.684, 7.681], [5.491, 1.182, 6.518], [0.466, 1.399, 10.988], [5.182, 5.46, 12.689], [0.176, 2.41, 13.456], [6.17, 9.907, 10.694], [7.615, 5.301, 8.923], [2.109, 6.927, 8.661], [10.08, 1.79, 8.517], [6.027, 6.817, 10.627], [6.416, 6.373, 9.131], [4.412, 10.348, 8.48], [3.906, 3.559, 8.0], [4.159, 0.345, 6.944], [6.457, 10.105, 13.953], [8.497, 5.121, 13.969], [9.396, 4.462, 7.241], [3.557, 3.431, 13.157], [1.008, 10.336, 13.027], [6.806, 7.455, 6.635], [1.114, 6.364, 7.529], [6.284, 1.548, 9.014], [2.072, 2.208, 9.117], [2.573, 7.153, 5.499], [4.028, 4.717, 9.121], [5.128, 5.672, 8.468], [0.34, 3.898, 9.986], [10.121, 7.809, 9.695], [6.64, 1.864, 7.449], [7.368, 5.939, 6.379], [0.083, 5.506, 12.14], [6.93, 2.647, 16.553], [2.31, 6.765, 16.438], [9.763, 5.974, 13.505], [9.496, 8.738, 6.707], [3.752, 9.564, 6.052], [1.523, 3.654, 7.008], [0.081, 1.067, 12.55], [0.564, 2.331, 9.706], [4.415, 4.098, 10.566], [0.493, 5.216, 5.312], [9.413, 7.539, 13.292], [6.892, 3.44, 7.172], [8.529, 4.153, 11.189], [9.544, 8.254, 8.268], [1.056, 6.641, 5.937], [9.728, 6.272, 9.886], [9.793, 8.756, 10.924], [8.973, 0.712, 12.542], [3.296, 7.754, 7.916], [2.926, 1.389, 6.79], [8.011, 1.134, 7.052], [8.485, 5.171, 18.781], [4.742, 3.934, 12.177], [10.473, 7.84, 5.754], [5.292, 7.533, 6.019], [9.605, 1.288, 7.023], [10.063, 10.273, 6.642], [5.614, 0.182, 9.504], [0.107, 3.94, 6.304], [7.954, 8.522, 6.165], [10.096, 2.412, 5.915], [4.973, 6.905, 11.912], [1.459, 5.153, 18.87], [-0.234, 3.351, 19.329], [1.389, 4.116, 23.511], [8.108, 0.614, 24.893], [-0.093, 1.6, 17.754], [4.107, 7.62, 23.318], [2.862, 0.617, 24.903], [5.523, 2.366, 23.793], [5.226, 6.278, 21.614], [7.086, 1.12, 18.984], [-0.288, 4.88, 17.871], [9.359, 4.119, 23.307], [7.034, 4.343, 16.582], [9.358, 0.617, 23.311], [4.158, 2.37, 25.269], [5.412, 9.292, 21.635], [4.108, 0.62, 23.315], [0.275, 5.867, 23.793], [5.045, 8.062, 15.261], [3.9, 9.909, 13.759], [5.191, 2.282, 21.747], [9.356, 7.618, 23.308], [1.388, 7.618, 23.513], [0.081, 2.344, 21.651], [9.406, 2.369, 25.267], [6.966, 9.368, 25.317], [6.965, 5.862, 25.322], [6.765, 7.725, 20.992], [5.522, 9.367, 23.795], [8.271, 9.066, 20.931], [5.142, 6.099, 17.152], [1.715, 2.367, 25.328], [9.814, 7.619, 21.098], [4.27, 0.462, 21.189], [0.197, 9.405, 21.696], [1.716, 9.367, 25.328], [8.167, 6.414, 21.294], [2.86, 7.617, 24.905], [6.637, 0.616, 23.501], [4.108, 4.124, 23.317], [1.388, 0.617, 23.515], [-0.04, 7.945, 19.262], [0.275, 2.366, 23.796], [7.87, 1.668, 20.762], [6.428, 5.036, 18.502], [0.18, 10.31, 16.764], [9.407, 9.363, 25.267], [8.111, 7.613, 24.894], [1.302, 4.048, 20.659], [6.964, 2.364, 25.316], [9.506, 0.578, 21.177], [3.515, 7.358, 21.195], [0.274, 9.366, 23.796], [3.254, 5.656, 17.82], [6.638, 4.117, 23.503], [0.585, 5.69, 14.53], [6.414, 7.124, 19.197], [1.73, 1.257, 18.464], [6.634, 7.614, 23.509], [2.86, 4.116, 24.904], [9.406, 5.864, 25.264], [8.111, 4.114, 24.892], [0.16, 5.684, 21.559], [2.902, 9.472, 20.912], [4.157, 5.867, 25.279], [9.575, 0.39, 19.183], [1.714, 5.867, 25.324], [4.532, 4.115, 21.083], [6.458, 4.336, 20.455], [2.916, 1.673, 15.405], [4.159, 9.369, 25.274], [5.52, 5.864, 23.8], [3.464, 7.378, 11.776], [0.128, 3.363, 16.628], [7.466, 7.636, 16.415], [5.838, 7.948, 12.859], [5.939, 2.869, 12.392], [7.966, 9.211, 12.369], [2.888, 2.865, 20.64], [3.351, 9.712, 17.249], [2.151, 10.094, 15.41], [7.137, 2.539, 14.896], [1.288, 8.228, 12.373], [2.788, 5.521, 21.246], [5.352, 8.462, 17.523], [3.472, 7.44, 19.197], [5.014, 1.57, 14.222], [3.031, 4.069, 16.653], [1.835, 9.415, 18.875], [8.563, 4.095, 21.013], [1.163, 8.152, 14.641], [3.774, 2.159, 17.777], [-0.256, 6.714, 16.709], [6.569, 6.137, 15.199], [4.358, 4.458, 19.068], [7.067, 9.794, 18.236], [8.994, 8.75, 17.585], [6.318, 2.874, 18.283], [5.552, 1.633, 16.421], [1.829, 3.487, 14.766], [8.216, 2.954, 13.05], [5.057, 0.74, 19.42]]}, "notes_on_the_results": {"known_limit": "Where our DFT code holds a lanthanide's 4f shell in the core, it uses pslibrary's PAW files with an added f projector. That projector was set by agreement with VASP, so a repeat in VASP isn't wholly independent. "}, "run_times": ["melt and quench of 2 cells with the learned potential PET-MAD, 64 runs (174 atoms): 3,325 to 5,804 s each on 4 vCPUs (AMD EPYC, Intel Xeon).", "r²SCAN relaxation in our DFT code, 128 runs (174 atoms): 193 to 1,130 s each on 16 vCPUs (AMD EPYC, Intel Xeon).", "HSE06 single point in our DFT code, 4 runs (174 atoms): 570 to 1,102 s each on 16 vCPUs (AMD EPYC, Intel Xeon)."]}